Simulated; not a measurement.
{"formula": "Ac3NiGa2O9", "space_group": "P-3m1", "property": "plasma frequency and Fermi velocity", "method": {"name": "r²SCAN+U (U = 2.4 eV on Ni)", "program": "The DFT code and BoltzTraP2 26.3.1", "known_error": "In our tests on 28 metals, its plasma frequencies missed the measured ones by 13% in the median and were mostly too high, most of all in the magnets Fe and FeSn, at 1.7 and 2.6 times the measured."}, "notes": ["BoltzTraP2 interpolated the bands from 394 irreducible k-points. The sums over the Fermi surface are at 300 K, without spin–orbit coupling. The plasma frequency is Drude's, unscreened. All electrons are taken to have one mean free path λ, which isn't calculated. Correlations that make electrons heavier are left out.", "These figures depend on the U, and this method can leave a real Mott insulator metallic.", "These are the figures of the magnetic order that is given, and can change much with that order.", "The remaining notes are on the crystal's structure and ground state.", "r²SCAN+U can choose the wrong magnetic order, or give one to a crystal that really has none."], "caution": "The crystal's structure or ground state is in some doubt; see the notes after the results.", "structure": {"cell": {"a": 5.559, "c": 6.824}, "sites": [["Ni", "1a", 0, 0, 0], ["Ga", "2d", "1/3", "2/3", 0.3361], ["Ac", "1b", 0, 0, 0.5], ["Ac", "2d", "1/3", "2/3", 0.839], ["O", "3f", 0.5, 0, 0.5], ["O", "6i", 0.1674, 0.8326, 0.1663]], "relaxed_in": "r²SCAN+U (U = 2.4 eV on Ni)", "starting_structure": "a calculated one from the Alexandria database"}, "values": {"plasma_frequency_eV": 1.34, "rms_fermi_velocity_1e5_m_per_s": 3.36, "resistivity_times_mean_free_path_1e-16_ohm_m2": 93.7, "lowest_plasma_frequency_eV": 0.83, "highest_plasma_frequency_eV": 1.54, "resistivity_times_mean_free_path_along_best_axis_1e-16_ohm_m2": 72.1, "resistivity_times_mean_free_path_along_worst_axis_1e-16_ohm_m2": 234, "spin_polarisation_of_current_percent": 100}, "ground_state": {"method": "r²SCAN+U", "program": "dft", "energy_above_hull_meV_per_atom": 20, "magnetic_order": "ferromagnetic"}, "notes_on_the_results": {"notes": ["The plasma frequency is 1.54 eV in the ab plane and 0.83 along c, with a root mean square of 1.34.", "The resistivity times λ is 72.1 × 10⁻¹⁶ Ω m² in the ab plane and 234 along c, with a harmonic mean of 93.7.", "The mean plasma frequency is 1.34 eV for the majority spin and 0.00 eV for the minority spin, which add in squares. In these sums the two spins have 0.07 and 0.00 states per eV and atom. With one relaxation time, the current's spin polarisation is 100%, in favour of the majority spin.", "The remaining notes are on the crystal's structure and ground state.", "The Ni ions lie on a symmetry axis and, by a rough count from the net moment, may have their d level partly filled, and no run started from a Jahn–Teller distortion that alternates from ion to ion. So r²SCAN+U could have missed a gap that needs such a distortion, or an order of the orbitals or charges.", "The ground state's Fermi level lies about 0.5 eV below a gap of about 2.0 eV, with 1 hole between them for every 15 atoms.", "The crystal comes out as a metal with its U, which suits insulators: a U favours moments, and an order of charges or orbitals that would open a gap can be missed."]}, "run_times": {"this_property": ["r²SCAN+U single point with band energies, 5 runs (15 atoms, 486 k-points, spin-polarised): from 42 s (bands at 60 k-points) to 2.0 min (bands at 320 k-points) on 16 vCPUs (Intel Xeon), summing to 7.1 min.", "BoltzTraP2, band interpolation and Boltzmann transport, 3 runs (15 atoms, 2 bands): from 2 s (131 irreducible k-points) to 4 s (394 irreducible k-points) on 4 vCPUs (AMD EPYC), summing to 9 s.", "Together these used 1.9 vCPU-hours."]}}